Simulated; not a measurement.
{"formula": "C13H14BN3O", "space_group": "P1", "property": "Bader charges", "method": {"name": "r²SCAN+rVV10, with Bader's analysis of the density", "program": "our DFT code", "known_error": "In our tests on over 100 crystals, our DFT code's and VASP's mean charges of an element differed by 0.01 e in the median, and by about 0.3 e at most, in perchlorates, where our DFT code's match a calculation with all the electrons."}, "notes": ["Sites are numbered by element in the order of the structure's list, and are given only where an element's atoms differ by 0.05 e or more.", "A Bader charge is not an oxidation state: in a salt it's usually smaller, and in an alloy it also counts how the atoms share the space.", "Our own script averages the atoms' charges, and gives any maximum of the density on a bond between two like atoms of a non-metal or metalloid to those atoms.", "The remaining notes are on the crystal's structure and ground state.", "In a crystal of molecules, the gap in r²SCAN+rVV10 was typically 35 to 45% narrower than by G₀W₀ in our tests."], "values": {"mean_charges_e": {"C": 0.15, "H": 0.07, "B": 2.25, "O": -1.33, "N": -1.3}, "charges_of_unlike_sites_e": {"C1": -0.03, "C2": 0.3, "C3": 0.51, "C4": -0.05, "C5": -0.03, "C6": 0.18, "C7": 0.2, "C8": -0.04, "C9": -0.06, "C10": -0.05, "C11": -0.05, "C12": 0.55, "C13": 0.52, "H1": 0.05, "H2": 0.05, "H3": 0.05, "H4": 0.08, "H5": 0.1, "H6": 0.05, "H7": 0.13, "H8": 0.13, "H9": 0.07, "H10": 0.11, "H11": 0.06, "H12": 0.06, "H13": 0.03, "H14": 0.04, "N1": -1.24, "N2": -1.34, "N3": -1.31}, "mean_basin_volumes_Å3": {"C": 10.5, "H": 6.4, "B": 1.6, "O": 15.3, "N": 19.0}}, "structure": {"cell": {"a": 6.587, "b": 6.626, "c": 7.822, "alpha": 72.97, "beta": 85.67, "gamma": 70.78}, "sites": [["C", "1a", 0, 0, 0], ["C", "1a", 0.0084, 0.2219, 0.0112], ["C", "1a", 0.0915, 0.3877, 0.4157], ["C", "1a", 0.1324, 0.5367, 0.8324], ["C", "1a", 0.1723, 0.3067, 0.8942], ["C", "1a", 0.1969, 0.2969, 0.2639], ["C", "1a", 0.2566, 0.0553, 0.2906], ["C", "1a", 0.2861, 0.6232, 0.7372], ["C", "1a", 0.3664, 0.1642, 0.8535], ["C", "1a", 0.4803, 0.4809, 0.6977], ["C", "1a", 0.5182, 0.2519, 0.7546], ["C", "1a", 0.6634, 0.4512, 0.2368], ["C", "1a", 0.771, 0.0259, 0.4099], ["H", "1a", -0.0201, 0.6476, 0.8619], ["H", "1a", 0.0048, 0.5667, 0.3662], ["H", "1a", 0.1477, 0.8648, 0.0533], ["H", "1a", 0.208, 0.3602, 0.5188], ["H", "1a", 0.247, 0.946, 0.4219], ["H", "1a", 0.2546, 0.8021, 0.6954], ["H", "1a", 0.2716, 0.3938, 0.1588], ["H", "1a", 0.3711, 0.9808, 0.2022], ["H", "1a", 0.4006, -0.0151, 0.8986], ["H", "1a", 0.5997, 0.5481, 0.6219], ["H", "1a", 0.6669, 0.141, 0.721], ["H", "1a", 0.8508, 0.3488, 0.9755], ["H", "1a", 0.8637, 0.9598, 0.0728], ["H", "1a", 0.981, 0.0122, 0.8598], ["B", "1a", 0.8532, 0.2354, 0.3435], ["O", "1a", 0.9471, 0.2667, 0.4893], ["N", "1a", 0.0456, 0.2021, 0.2048], ["N", "1a", 0.529, 0.6083, 0.1599], ["N", "1a", 0.7111, 0.8738, 0.462]], "relaxed_in": "r²SCAN+rVV10", "starting_structure": "a measured one from the Crystallography Open Database"}, "ground_state": {"method": "r²SCAN+rVV10", "program": "our DFT code", "energy_above_hull_meV_per_atom": 272, "magnetic_order": "none"}, "notes_on_the_results": {"notes": ["The basins leave out 3% of the cell, where the density is under 0.001 electrons per bohr³.", "The remaining notes are on the crystal's structure and ground state.", "Its volume ends 6% smaller than in the measured structure from which it began. The calculation leaves out thermal and zero-point expansion."]}, "run_times": {"this_property": ["Our DFT code, r²SCAN+rVV10 single point with Bader charges (32 atoms, 140 k-points): 33 s on 16 vCPUs (AMD EPYC)."]}}